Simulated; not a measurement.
{"formula": "U(BH4)4", "space_group": "Cmcm", "property": "Bader charges", "method": {"name": "r²SCAN+rVV10, with Bader's analysis of the density", "program": "our DFT code", "known_error": "In our tests on over 100 crystals, our DFT code's and VASP's mean charges of an element differed by 0.01 e in the median, and by about 0.3 e at most, in perchlorates, where our DFT code's match a calculation with all the electrons."}, "notes": ["A Bader charge is not an oxidation state: in a salt it's usually smaller, and in an alloy it also counts how the atoms share the space.", "Our own script averages the atoms' charges, and gives any maximum of the density on a bond between two like atoms of a non-metal or metalloid to those atoms.", "The values leave out spin–orbit coupling.", "The remaining notes are on the crystal's structure and ground state.", "A real form can lie above another if it is made at high pressure or temperature. DFT can also misrank two forms, as r²SCAN puts rutile above anatase, and hcp Co above bcc.", "A partly filled 5f shell has several states in r²SCAN, and a calculation can end in one that is up to 0.1 eV per atom above the lowest, with another gap and another ranking of the magnetic orders.", "The ground state's moments on uranium are the spins alone, without the orbital moments that spin–orbit coupling brings. The real moments on uranium, and their order, may be quite different, or they may vanish.", "r²SCAN puts the filled 5f levels of uranium too high and the empty ones too low, so the real gap may be much wider than r²SCAN's.", "r²SCAN+rVV10 can choose the wrong magnetic order, or give one to a crystal that really has none."], "caution": "The crystal's structure or ground state is in some doubt; see the notes after the results.", "structure": {"cell": {"a": 7.883, "b": 7.794, "c": 11.596}, "sites": [["U", "4c", 0, 0.1954, 0.25], ["B", "8f", 0, 0.2648, 0.0392], ["B", "8g", 0.2135, 0.9046, 0.25], ["H", "8f", 0, 0.3014, 0.5606], ["H", "8f", 0, 0.3913, 0.104], ["H", "8g", 0.1375, 0.4531, 0.25], ["H", "8g", 0.2024, 0.7474, 0.25], ["H", "16h", 0.1266, 0.182, 0.0707], ["H", "16h", 0.1475, 0.0405, 0.662]], "relaxed_in": "r²SCAN+rVV10", "starting_structure": "a calculated one from the Materials Project"}, "values": {"mean_charges_e": {"U": 2.28, "B": 1.79, "H": -0.59}, "mean_basin_volumes_Å3": {"U": 17.2, "B": 3.7, "H": 9.0}}, "ground_state": {"method": "r²SCAN+rVV10", "program": "our DFT code", "energy_above_hull_meV_per_atom": 7, "magnetic_order": "ferromagnetic", "kind_of_order_is_decided_in_this_method": false}, "notes_on_the_results": {"notes": ["The remaining notes are on the crystal's structure and ground state.", "The crystal lies 7 meV per atom above another structure of this formula, one from the Materials Project in space group P4_32_12.", "The magnetic order is undecided, since the lowest states are too close to rank with confidence."]}, "run_times": {"this_property": ["Our DFT code, r²SCAN+rVV10 single point with Bader charges (42 atoms, 100 k-points, spin-polarised): 23 s on 16 vCPUs (AMD EPYC)."]}}